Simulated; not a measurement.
{"formula": "Sr2Sn", "space_group": "Pnma", "property": "point defect", "of": {"defect": "Yb on Sr's site", "site": ["Sr", "4c", 0.1544, 0.25, 0.5745]}, "method": {"name": "r²SCAN supercell at one k-point, searched from several starting structures in PBEsol, corrected for its size, and set against HSE06's band edges", "program": "VASP 6.6.1, with our DFT code for the band edges and the permittivity, and pydefect 0.10.1 for the correction", "known_error": "Levels of a 4f shell weren't checked against measurement, but in r²SCAN Eu's lay 1.1 and 2.9 eV nearer the valence band, in two crystals, than an empirical model of spectra puts them; formation energies were 0.5 eV off for Schottky and Frenkel pairs, nearly all in halides, and a like calculation of neutral oxygen vacancies was 0.8 eV off."}, "notes": ["An electron that might trap itself beside it wasn't sought. Only the nearest neighbours are listed, so longer bonds may be left out."], "caution": "Some of these results are doubtful; see the notes after them.", "structure": {"cell": {"a": 8.462, "b": 5.377, "c": 10.102}, "sites": [["Sr", "4c", 0.0205, 0.25, 0.1793], ["Sr", "4c", 0.1544, 0.25, 0.5745], ["Sn", "4c", 0.2518, 0.25, 0.8941]], "relaxed_in": "r²SCAN", "starting_structure": "a measured one from the Crystallography Open Database"}, "values": {"stable_charges": null, "transition_levels": null, "formation_energy_with_fermi_level_at_valence_band_top_eV": null, "formation_energy_with_fermi_level_in_mid_gap_eV": null}, "ground_state": {"method": "r²SCAN", "program": "our DFT code", "energy_above_hull_meV_per_atom": 0, "magnetic_order": "none"}, "notes_on_the_results": {"notes": ["Charges from +2 to −2 were calculated, in a supercell of 48 atoms whose images lie 13.2 Å apart. There, at one mean-value k-point, away from Γ, VASP relaxed 16 defect structures with PBEsol, and then, with r²SCAN, the best at each charge that the defect held. A relaxation stops, often at its first step in the second functional, once it is predicted to gain under 4 meV more in the first or 8 meV in the second, and that gain is counted. One that runs out of steps may have up to 50 meV left. The size correction (after Kumagai and Oba) uses a static permittivity of 21 to 25 by axis, from our DFT code's perturbation theory with r²SCAN. That functional gives this crystal a direct gap of only 0.52 eV, so the permittivity is a rough one, from a coarse k-mesh that avoids the points of high symmetry. Of two sites it is on the one that is lowest at a charge of 0, by 0.40 eV in PBEsol. Its other charges were started only there, and on another site its levels may differ.", "The band edges are HSE06's, by our DFT code, 0.6 eV apart. Aligned by the mean electrostatic potential, HSE06's valence-band top lies 0.10 eV below r²SCAN's, and its conduction-band bottom 0.03 eV below r²SCAN's, whose gap is 0.52 eV with the supercell's settings. These values leave out spin–orbit coupling, which narrows the ground state's gap by 0.02 eV. Unless it is said below, a deep level stays put while those edges move, so its depth changes by that edge's shift.", "The defect's levels aren't settled, since at a charge of +2, +1 and −2 a run didn't finish or didn't settle.", "The study goes on without counting those runs of the defect, so none of the numbers below is settled. That leaves no calculated state at a charge of +2 and −2, though one there may be stable. It may lie far lower, so any formation energy below may be far too high, and any charge beyond those that were calculated is a guess. As the Fermi level rises through the gap, the defect's charge goes from +1 to 0. (+1/0) isn't settled: at a charge of 0, a further electron may well be held like the one before it, but this method can't show by how much. It isn't known whether the defect can turn negative.", "At a charge of 0, it has 4 Sn at 3.23 to 3.26 Å and 7 Sr at 3.87 to 4.01 Å, where Sr had 4 Sn at 3.33 to 3.42 Å and 7 Sr at 3.95 to 4.04 Å. At a charge of +1 the defect has the trapped hole. 100% of its orbital is on one Yb. The Yb's 4 bonds to Sn, of 3.23 to 3.26 Å, shorten by 0.02 Å.", "Formation energy, not settled: −0.22 eV with the Fermi level in mid-gap (−0.52 eV at the valence-band top and 0.07 eV or less at the conduction-band bottom), under the conditions of growth that favour the defect most, with chemical potentials, counted from the elements at 0 K, of −0.67 eV for Yb and −0.64 eV for Sr, in equilibrium with solid SrYbSn (structure by analogy). Where the energy is below zero, the defect would form until it had moved the Fermi level.", "At a charge of +2, +1 and −2 at least one starting structure didn't settle, or rearranged the whole cell, and is left out. Where Yb has a partly filled d or f shell, its levels are less sure, since r²SCAN misplaces such a shell. Spin–orbit coupling is left out, though it is strong in the f shell of Yb.", "The remaining notes are on the crystal's structure and ground state.", "Learned potentials relaxed some other structures of this formula and put them higher, and DFT didn't calculate them, so one may still be lower.", "At its size, the gap in r²SCAN is typically 20 to 40% too narrow, by our tests, and can be under half the real one."]}, "run_times": {"this_property": ["Our DFT code, r²SCAN single point, 2 runs (12 atoms): 14 s (24 k-points) and 25 s (90 k-points) on 4 vCPUs (Intel Xeon).", "Our DFT code, HSE06 single point with band energies (12 atoms, 32 k-points, bands at 2 k-points): 91 s on 32 vCPUs (AMD EPYC).", "Our DFT code, r²SCAN single point with band energies (12 atoms, 54 k-points, bands at 4 k-points): 20 s on 4 vCPUs (Intel Xeon).", "Our DFT code, r²SCAN DFPT permittivity and Born charges with their ground state (12 atoms, 24 k-points): 2.7 min on 16 vCPUs (AMD EPYC).", "Our DFT code, r²SCAN DFPT Γ-point phonons with their ground state (12 atoms, 24 k-points): 6.1 min on 16 vCPUs (AMD EPYC).", "pydefect, finite-size charge corrections, 13 runs: 2 to 3 s each on 4 vCPUs (AMD EPYC), summing to 35 s.", "Its runs, timed or not, include those on the perfect crystal, and any on an element, but not those behind its hull of competing phases."]}}